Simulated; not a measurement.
{"formula": "Hf3CoGa3Ge2", "space_group": "P-62m", "property": "electric field gradients and quadrupole couplings", "method": {"name": "r²SCAN", "program": "dft", "known_error": "In our tests on 74 crystals, none a known magnet or with a U, 83 quadrupole couplings lay typically 10% from the measured ones, but small ones can be far off, and in four salts with nearly degenerate d orbitals Fe's Mössbauer splittings were mostly 1.6 to 3 times too large."}, "notes": ["The gradients are for atoms at rest. Vzz is the tensor's principal value of largest size. A coupling is the size of eQVzz/h, for the isotope's tabulated quadrupole moment Q (Stone, IAEA, INDC(NDS)-0833, 2021).", "Spin–orbit coupling is left out, which can move the gradients at and beside Hf. In our tests it moved some heavy elements' by next to nothing, and Bi's in Bi₂Se₃ by over half.", "The gradients are those of the magnetic state, whose order, uneven filling of the orbitals or slight distortion can give a site a gradient or an asymmetry that the structure's symmetry forbids. Where it makes a site's atoms differ, the largest is given. An NQR line leaves out the hyperfine field of that order, which would split it.", "The remaining notes are on the crystal's structure and ground state.", "r²SCAN puts the magnetic metals Cr, Fe and Co too low in energy beside many of their compounds, so one that has been made can seem unstable, most of all where that element is among its competing phases.", "r²SCAN can give a metal moments that are too large, or that the real one lacks, and can choose the wrong order."], "caution": "Some of these results are doubtful; see the notes after them.", "structure": {"cell": {"a": 6.685, "c": 3.836}, "sites": [["Hf", "3f", 0.3871, 0, 0], ["Co", "1a", 0, 0, 0], ["Ga", "3g", 0.764, 0, 0.5], ["Ge", "2d", "1/3", "2/3", 0.5]], "relaxed_in": "r²SCAN", "starting_structure": "a calculated one from the Alexandria database"}, "values": {"sites": {"Hf": {"Vzz_1e21_V_per_m2": -5.83, "asymmetry": 0.12, "isotope": "177Hf", "quadrupole_coupling_size_MHz": 475, "highest_NQR_line_MHz": 102}, "Co": {"Vzz_1e21_V_per_m2": 0.5, "asymmetry": 0.0, "isotope": "59Co", "quadrupole_coupling_size_MHz": 5.04, "highest_NQR_line_MHz": 1.08}, "Ga": {"Vzz_1e21_V_per_m2": -8.24, "asymmetry": 0.25, "Vzz_axis": "along c", "isotope": "69Ga", "quadrupole_coupling_size_MHz": 34.1, "highest_NQR_line_MHz": 17.2}, "Ge": {"Vzz_1e21_V_per_m2": -7.17, "asymmetry": 0.0, "isotope": "73Ge", "quadrupole_coupling_size_MHz": 34.0, "highest_NQR_line_MHz": 5.66}}}, "ground_state": {"method": "r²SCAN", "program": "dft", "energy_above_hull_meV_per_atom": 91, "magnetic_order": "ferromagnetic"}, "notes_on_the_results": {"notes": ["By Löwdin's projections, Ga's p orbital along the axis of Vzz holds 0.94 electrons, and the two across it 0.71 each on average. These counts move charge from anions to cations, so they compare only between sites with like neighbours, and to about 0.03 electron. In our tests such counts followed large changes of a gradient, but not always those of about 10%.", "At Hf, Co and Ge, a coarser mesh of k-points may change the gradient by up to a quarter, or by 0.04 × 10²¹ V/m² where it is small."]}, "run_times": {"this_property": ["r²SCAN single point with electric field gradients, 2 runs (9 atoms, spin-polarised): 57 s (1,700 k-points) and 2.5 min (3,024 k-points) on 16 vCPUs.", "r²SCAN single point (9 atoms, 832 k-points, spin-polarised): 2.0 min on 4 vCPUs (AMD EPYC).", "Together these used 63 vCPU-minutes."]}}